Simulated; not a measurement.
{"formula": "TiBe12", "space_group": "I4/mmm", "property": "the elastic constants, and the bulk, shear and Young's moduli, in a hybrid", "method": {"name": "small strains in a hybrid, starting from the crystal as relaxed in r²SCANh", "program": "dft", "run_in": "r²SCANh", "as_run": ["The DFT code strained the relaxed crystal in r²SCANh. Its stresses are corrected for a coarse k-mesh by runs of r²SCAN. r²SCAN has next to no gap there, so a second coarse mesh checks that correction. With unscreened exchange a metal's shear constants may be further off."], "in_general": "The crystal is strained slightly along each independent direction, in the hybrid that relaxed it and its own magnetic order. Each cell's atoms are relaxed on a coarse k-mesh, and r²SCAN's change of stress on a fine one corrects for that, except in a magnetic or correlated insulator, or where a strain nearly closes r²SCAN's gap. The moduli are Hill's means at 0 K. The DFT code relaxes the crystal and each strained cell's atoms, and gives the stresses. Our own scripts combine them and fit the constants.", "caveats": ["Those differ slightly, which adds to the error of any difference between the runs, and can by itself fail a check."]}, "caution": "Some of these results are doubtful; see the notes after them.", "structure": {"cell": {"a": 7.327, "c": 4.131}, "sites": [["Ti", "2a", 0, 0, 0], ["Be", "8f", 0.25, 0.25, 0.25], ["Be", "8i", 0.3512, 0, 0], ["Be", "8j", 0.2832, 0.5, 0]], "relaxed_in": "r²SCANh", "starting_structure": "a calculated one from the Materials Project"}, "values": {"bulk_modulus_in_GPa": 131, "shear_modulus_in_GPa": 151, "Young's_modulus_in_GPa": 327}, "notes_on_the_results": {"notes": ["The DFT code strained the relaxed crystal in r²SCANh. Its stresses are corrected for a coarse k-mesh by runs of r²SCAN. r²SCAN has next to no gap there, so a second coarse mesh checks that correction. With unscreened exchange a metal's shear constants may be further off.", "Elastic constants in GPa (atoms relaxed under strains of about 2%, x along a and y in the plane of a and b): C₁₁ = 379, C₁₂ = −3.7, C₁₃ = 21.3, C₃₃ = 339, C₄₄ = 142, C₆₆ = 126.", "A polycrystal, by Hill's mean: bulk modulus 131 GPa, shear modulus 151 GPa, Young's modulus 327 GPa, Poisson's ratio 0.08.", "With 192 k-points on the coarse mesh in place of 216, the bulk and shear moduli are 130 and 149 GPa, and single strains' stiffnesses move by up to 7%.", "Held at r²SCANh's lattice and not its own, and with its atoms relaxed, r²SCAN gives a bulk modulus of 130 GPa and a shear modulus of 146 GPa."], "on_the_method": {"caveats": ["With 192 k-points on the coarse mesh in place of 216, the bulk and shear moduli are 130 and 149 GPa, and single strains' stiffnesses move by up to 7%."]}}, "run_times": {"this_calculation": ["r²SCAN relaxation in a fixed cell for the elastic constants, 5 runs (13 atoms, 14×14×14 k-mesh): from 14 s (3 steps) to 38 s (5 steps) on 16 vCPUs, summing to 2.2 min.", "r²SCANh relaxation in a fixed cell for the elastic constants, 4 runs (13 atoms, 6×6×6 k-mesh): from 2.0 min to 3.8 min (both of those: 3 steps) on 16 vCPUs, summing to 10 min.", "r²SCAN single point for the elastic constants, 8 runs (13 atoms): from 19 s to 28 s (both of those: 192 k-points) on 4 vCPUs (Intel Xeon), summing to 3.0 min.", "r²SCAN single point for the elastic constants, 4 runs (13 atoms, 14×14×14 k-mesh): 7 to 14 s each on 16 vCPUs (AMD EPYC), summing to 39 s.", "r²SCANh single point for the elastic constants, 4 runs (13 atoms, 192 k-points): 27 to 44 s each on 16 vCPUs (AMD EPYC), summing to 2.5 min.", "Together these used 4.3 vCPU-hours."]}}